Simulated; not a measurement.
{"formula": "BaLaO", "space_group": "P4/nmm", "property": "magnetic moments under pressure", "method": {"name": "r²SCAN+rVV10, from cells of slightly less and more volume with the shape and atoms relaxed, at 0 K", "program": "dft", "known_error": "In our tests of r²SCAN on three strongly magnetic metals, the net moment's fall with pressure was within 12% of the measured one in two of them, but three times too small in YFe₂, and in 29 crystals whose d ln m/d ln V was 1 or more, another meta-GGA found no magnetic order in half, and typically differed by a factor of two in the rest."}, "notes": ["The remaining notes are on the crystal's structure and ground state.", "Without a U, r²SCAN+rVV10 can turn an insulating oxide or halide with moments into a metal.", "r²SCAN+rVV10 can give a metal moments that are too large, or that the real one lacks, and can choose the wrong order."], "caution": "Some of these results are doubtful; see the notes after them.", "values": {"log_moment_slope_with_log_volume": -0.29, "hydrostatic_bulk_modulus_GPa": 21.7}, "structure": {"origin_choice": 2, "cell": {"a": 4.183, "c": 13.168}, "sites": [["Ba", "2c", 0.25, 0.25, 0.3641], ["La", "2c", 0.25, 0.25, 0.9132], ["O", "2a", 0.75, 0.25, 0]], "relaxed_in": "r²SCAN+rVV10", "starting_structure": "a calculated one from the Alexandria database"}, "ground_state": {"method": "r²SCAN+rVV10", "program": "dft", "energy_above_hull_meV_per_atom": 52, "magnetic_order": "ferromagnetic", "kind_of_order_is_decided_in_this_method": false}, "notes_on_the_results": {"notes": ["With 2% less and more volume (steps of 0.02 in ln V), and the shape and atoms relaxed, in the same magnetic order, the pressure changes by +0.45 and −0.41 GPa, which is a bulk modulus of 21.7 GPa. Each 1% of volume changes a by 0.26% and c by 0.48%.", "The integral of the spin density's size, which is 0.45 μB per atom, changes by +0.48% when squeezed and by −0.69% when stretched, so d ln m/d ln V is −0.29. The net moment changes by +0.012 and −0.017 μB per formula unit.", "Its elastic constants give a hydrostatic bulk modulus of 20.5 GPa instead, so the modulus and any slopes are rough.", "The remaining notes are on the crystal's structure and ground state.", "The magnetic order is undecided, since the lowest states are too close to rank with confidence."]}, "run_times": {"this_property": ["r²SCAN+rVV10 relaxation in a fixed cell, 5 runs (6 atoms, 392 k-points, spin-polarised): from 19 s (2 steps) to 30 s (3 steps) on 16 vCPUs, summing to 2.1 min."]}}